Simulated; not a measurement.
{"formula": "Eu3GdV4O16", "space_group": "C222", "property": "magnetic ordering temperature, exchange couplings and magnons", "method": {"name": "r²SCAN+U (U = 5.4 eV on Eu and 6.6 eV on Gd) linear response, with a classical Monte Carlo", "program": "The DFT code and UppASD 6.0.2", "known_error": "Our tests had too few crystals with such spins to give its error."}, "notes": ["These values belong to the calculated collinear order, which may well not be the real one, and another order would have others.", "The spins are turned slightly, with all the electrons free to relax, and the energy is mapped on E = −Σ J e·e over pairs of unit vectors, so a positive J favours parallel spins.", "The response is on a k-mesh of 75 points, with 252 empty bands and a smearing of 0.05 eV.", "The Curie–Weiss temperature is much rougher than an ordering temperature, and can have the wrong sign where couplings compete.", "The model leaves out the spins' dipolar energy, which matters where they order at a few kelvin.", "With a U the couplings and magnons may still be too strong. Classical spins order too low, which can hide that in the temperature.", "An element's sites are numbered as they come in the structure.", "The remaining notes are on the crystal's structure and ground state.", "r²SCAN puts Eu's filled 4f levels too high, which narrows the gap of a compound of divalent Eu or closes it, and its volume can be 5% too small. It also binds trivalent Eu too weakly, by about 0.6 eV for each Eu atom beyond its usual error, in our test against measurement.", "Beside the open 4f shell of trivalent Ce, Eu or Yb, the gap in r²SCAN usually opens at the 4f levels, and was 4 to 8 times too narrow in our tests on five oxides.", "r²SCAN can choose the wrong magnetic order, or give one to a crystal that really has none."], "caution": "Some of these results are doubtful; see the notes after them.", "structure": {"cell": {"a": 6.355, "b": 10.274, "c": 10.2}, "sites": [["Eu", "2a", 0, 0, 0], ["Eu", "4k", 0.25, 0.25, 0.2505], ["Gd", "2c", 0.5, 0, 0.5], ["V", "2b", 0, 0.5, 0], ["V", "2d", 0, 0, 0.5], ["V", "4k", 0.25, 0.25, 0.7495], ["O", "8l", 0.0799, 0.3408, 0.6576], ["O", "8l", 0.078, 0.1605, 0.8413], ["O", "8l", 0.1715, 0.4102, 0.0919], ["O", "8l", 0.1722, 0.0902, 0.4089]], "relaxed_in": "r²SCAN", "starting_structure": "a guess, made by putting other elements into another crystal's structure, and relaxing or resizing it with learned potentials"}, "values": {"curie_temperature_K": null}, "ground_state": {"method": "r²SCAN", "program": "dft", "energy_above_hull_meV_per_atom": 0, "magnetic_order": "ferrimagnetic", "kind_of_order_is_decided_in_this_method": false}, "notes_on_the_results": {"notes": ["None of the figures below is given as a value, since its Eu has the moment of the trivalent ion, whose real orbital moment cancels its spin, so that the real crystal may lack the model's spins on Eu.", "In this calculation it is an insulator. Its spins are Eu1 6.00, Eu2 6.00 and Gd 6.99 μB, with what they induce around them.", "The chief couplings in meV, each with the first atom's number of such neighbours and how their spins lie: Eu2–Gd −0.11 (2 at 3.95 Å, opposed); Eu1–Eu2 −0.09 (4 at 3.96 Å, parallel); Eu2–Eu2 +0.02 (2 at 6.00 Å, parallel), +0.01 (2 at 6.02 Å, parallel).", "All of one atom's couplings add up to: Eu1 −0.41, Eu2 +0.13, Gd +0.44 meV. In such a sum each counts as positive where it favours this order. The model fades them out between 7 and 14 Å, and each sum is of the faded ones, though the chief couplings are given whole. In the model, parallel spins lie 0.21 meV per spin above this order, with the structure held.", "Cooled in UppASD, the model ends in another collinear order, 0.21 meV per spin below this order. That gain is 85.4% of the cooled state's energy. In that state the Eu1–Eu2 pairs at 3.96 Å that are parallel in this order have a mean cosine of −1.00, and the Eu1–Gd pairs at 6.01 Å that are opposed in this order have a mean cosine of +1.00.", "In a classical Monte Carlo (UppASD) the cooled state orders at 1.3 K, against 1.9 K in mean field. That state isn't the collinear order that was calculated. Couplings from small turns may not hold so far from the calculated order, so they suggest only that turning some spins would lower it. The Curie–Weiss temperature is −1.4 K for these classical spins. In a ferrimagnet the Curie–Weiss temperature describes only the susceptibility far above the transition, and says little about the transition itself.", "In our tests this response put near neighbours' couplings up to about 4 meV too far in favour of the order that it started from. With couplings as weak as these, that can decide whether the order is stable, and raise its temperature and its magnons' energies and speeds.", "With the same couplings, quantum spins that all had one S would have mean-field and Curie–Weiss temperatures (S + 1)/S times as large as these classical ones. But the model's moments differ in size, and if the real spins do too, no such factor holds.", "The remaining notes are on the crystal's structure and ground state.", "Its Eu has a moment of about 6 μB, which marks it as trivalent, or nearly so. The real trivalent ion has no moment in its ground state, since its orbital moment, which is left out here, cancels its spin. r²SCAN also puts its one empty majority-spin 4f level at or just above the Fermi level, which closes any real gap or makes it far too narrow.", "The magnetic order is undecided, since the lowest states are too close to rank with confidence."]}, "run_times": {"this_property": ["r²SCAN+U single point (24 atoms, 48 k-points, spin-polarised, light settings): 74 s on 4 vCPUs (Intel Xeon).", "r²SCAN+U single point with exchange couplings (24 atoms, 75 k-points, spin-polarised): 16 min on 16 vCPUs (Intel Xeon).", "UppASD, classical Heisenberg Monte Carlo temperature scan with the model's ground state (4 spins and 272 couplings per cell, supercells of some thousands of spins): 19 s on 16 vCPUs (Intel Xeon).", "Together these used 4.5 vCPU-hours."]}}